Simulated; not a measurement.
{"formula": "Cs2Zn3GeP4", "space_group": "C222", "property": "orbital make-up of the electronic states", "method": {"name": "r²SCAN+rVV10, with Löwdin's projections of the states", "program": "our DFT code", "known_error": "In our tests on 61 crystals, our DFT code and VASP agreed within 0.05 eV on a centre and 1 point on a share nine times in ten, but another choice of orbitals often changes a share by 10 to 60% of itself, and typically moves a centre by 0.1 eV, or by 0.3 for an early metal's d and 0.7 for a metal's p."}, "notes": ["Our DFT code projects the states on free atoms' orbitals, made orthogonal by Löwdin's method, and our own script averages over energy, so counts and shares are approximate.", "A shell's centre is the mean energy of the middle 80% of its filled states, over all its element's atoms, and its marks are the means around their 10% and 90% points. Its count includes its share of the bonds, so a formally empty shell has one too.", "In our tests against measurement (in arXiv:1505.05245 and arXiv:2007.11150), r²SCAN put the d states of Zn and Cd 1.6 to 3.2 eV too high.", "Energies are from the valence-band top, and states are counted down to −17 eV. A shell may have gaps between its marks, so its centre is a mean and needn't be a level. Weight in a distant band can pull a mark far out, and the centre too.", "The shares of the highest filled and the lowest empty state are means over any states that are degenerate with them. Those within 0.3 eV can differ, since a flatter band nearby can outweigh that state.", "The empty d shell of Cs isn't projected on, so the other atoms' shares take in part of that weight.", "These states are calculated without spin–orbit coupling, which would split Cs 5p."], "caution": "Some of these results are doubtful; see the notes after them.", "values": {"filled_shells": {"Cs 5p": {"electrons_per_atom": 6.0, "centre_eV": -9.01, "lower_mark_eV": -9.5, "upper_mark_eV": -8.4}, "Zn 3d": {"electrons_per_atom": 10.0, "centre_eV": -7.14, "lower_mark_eV": -7.6, "upper_mark_eV": -6.6}, "Ge 4s": {"electrons_per_atom": 1.3, "centre_eV": -9.95, "lower_mark_eV": -13.0, "upper_mark_eV": -5.9}, "Ge 4p": {"electrons_per_atom": 2.5, "centre_eV": null, "lower_mark_eV": null, "upper_mark_eV": -2.4}, "P 3p": {"electrons_per_atom": 4.4, "centre_eV": -2.45, "lower_mark_eV": -6.3, "upper_mark_eV": -0.6}}, "shares_within_0.3_eV_of_the_valence_band_top_percent": {"P 3p": 91, "Zn 3d": 4, "the rest": 5}, "shares_within_0.3_eV_of_the_conduction_band_bottom_percent": {"P 3p": 21, "Ge 4s": 20, "Zn 3d": 1, "Ge 4p": 1, "the rest": 57}, "shares_of_the_highest_filled_state_percent": {"P 3p": 93, "Zn 3d": 4, "the rest": 3}, "shares_of_the_lowest_empty_state_percent": {"Ge 4s": 22, "P 3p": 17, "Zn 3d": 1, "the rest": 61}}, "structure": {"cell": {"a": 5.67, "b": 14.804, "c": 5.663}, "sites": [["Cs", "4k", 0.25, 0.25, 0.2442], ["Zn", "2a", 0, 0, 0], ["Zn", "2b", 0, 0.5, 0], ["Zn", "2c", 0.5, 0, 0.5], ["Ge", "2d", 0, 0, 0.5], ["P", "8l", 0.2399, 0.0953, 0.7394]], "relaxed_in": "r²SCAN+rVV10", "starting_structure": "a calculated one, made by putting other elements into a structure from the Materials Project or the Crystallography Open Database and relaxing it with the learned potential PET-OMat"}, "ground_state": {"method": "r²SCAN+rVV10", "program": "our DFT code", "energy_above_hull_meV_per_atom": 9, "magnetic_order": "none"}, "notes_on_the_results": {"notes": ["Part of Ge 4p lies far down, among the s bands, which pull its lower mark down to −10.9 eV, and can pull its centre too, which comes out at −5.93 eV, so neither is given as a value.", "The highest energy at which Cs 5p holds most of the states is −8.47 eV, and the next band begins 0.05 eV above that.", "The rest of the states lies in shells that aren't named, such as most elements' outer s, or in no orbital, as between the atoms. At the conduction-band bottom it is so large that the named shells are a poor description. Most metals' empty p shells aren't projected on, so their neighbours' counts and shares take in part of that weight.", "The remaining notes are on the crystal's structure and ground state.", "In r²SCAN+rVV10, a gap as narrow as this crystal's is often half the real one, or less."]}, "run_times": {"this_property": ["Our DFT code, r²SCAN+rVV10 single point with density of states (10 atoms, 180 k-points, 1,210-point k-mesh for the density of states): 60 s on 16 vCPUs (Intel Xeon)."]}}